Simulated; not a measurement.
{"material": "amorphous AlNbO₄ on monolayer WSe₂", "family": "amorphous insulators on monolayer channels", "design": {"channel": "WSe2", "host": "Nb", "guest": "Al", "share": 0.5, "nitrogen": 0}, "what": "one cell of amorphous AlNbO₄", "formula": "Al18Nb18O72", "method": "Quenched from the melt with the learned potential PET-MAD, which also gave the vibrations, and relaxed with its cell in r²SCAN (our DFT code). The gap with vibrations is from one snapshot, so its difference from the gap at rest is noisy. A gap is at Γ. It passes over one filled level for every 20 anions, and up to as many empty ones that are spread over fewer than ten atoms. Our DFT code is version 0.2.0, and VASP is version 6.6.1, in our patched build r10. PET-MAD gives forces in two ways, as the gradient of its energy and by a quicker direct prediction, which needn't agree with it. This cell was quenched with the gradient, and the glasses in the method's own check against measurements with the direct forces. The optical permittivity is from r²SCAN in VASP.", "check_against_measurements": {"summary": "This method failed its check, against 20 barriers for holes by photoemission on MoS₂ and WS₂ of one or more layers. A change of insulator was 1.31 eV off (root mean square), where 0.5 was allowed and predicting no change gives 1.28. The values were 1.0 eV off, and the worst, one each of TiO₂ and ZnO, 2.5 eV. Three changes of channel on silica were 0.95 eV off, against 0.57. Six conduction edges by internal photoemission were from 0.4 eV too low to 1.4 eV too high. These figures are from before hydrogen was tethered to the anions in the melt. The channel's gap, which the barrier for electrons subtracts, is unchecked, as are the density, the permittivity and the bonds.", "properties": {}}, "caveats": ["By our own rule, a cell is partly crystallised if its cations' strongest Bragg peak is over half a perfect crystal's. Glassy ones have 0.15 to 0.4 of it, and some lie between.", "The hybrid's gaps of these glasses can miss those of real films by about 2 eV either way. Silica's is 9.9 eV against a measured 8.9 (Afanas'ev and Stesmans, 2000)."], "quench_ps": 13.8, "partly_crystallised": false, "density_g_cm3": 3.753, "optical_permittivity_zz": 3.455, "gap_ev": {"r2scan": 3.829, "hse06": 4.943, "dielectric_dependent_pbe0": 6.087, "dielectric_dependent_pbe0_with_vibrations": 5.785}, "cations": {"Al": {"anions_around": 4.444, "median_bond_angstrom": 1.789}, "Nb": {"anions_around": 5.667, "median_bond_angstrom": 1.992}}, "largest_force_left_ev_angstrom": 0.052, "structure_from_learned_potential": {"lattice_angstrom": [[11.438, 0.0, 0.0], [0.0, 11.438, 0.0], [0.0, 0.0, 11.438]], "sites_fractional": [["Al", 0.11, 0.6291, 0.4231], ["O", 0.4891, 0.0977, 0.0331], ["O", 0.2816, 0.9707, 0.3301], ["Al", 0.2983, 0.889, 0.7509], ["O", 0.022, 0.0363, 0.3355], ["O", 0.918, 0.6919, 0.723], ["O", 0.2439, 0.1588, 0.0614], ["Nb", 0.3758, 0.1723, 0.16], ["O", 0.7284, 0.1973, 0.1462], ["O", 0.135, 0.3764, 0.2148], ["O", 0.4148, 0.3136, 0.1388], ["O", 0.6797, 0.7982, 0.1018], ["O", 0.5164, 0.5379, 0.4265], ["O", 0.7979, 0.0177, 0.5349], ["Nb", 0.6576, 0.1884, 0.2892], ["Al", 0.8686, 0.9169, 0.6323], ["Nb", 0.7747, 0.7805, 0.2303], ["O", 0.0484, 0.4347, 0.9669], ["Al", 0.8487, 0.1393, 0.7982], ["Nb", 0.3298, 0.6618, 0.0729], ["O", 0.2514, 0.7895, 0.1731], ["Al", 0.0377, 0.5997, 0.6914], ["Nb", 0.6723, 0.4443, 0.9256], ["O", 0.3883, 0.5851, 0.6471], ["O", 0.6622, 0.7217, 0.8537], ["O", 0.1675, 0.2245, 0.6822], ["O", 0.0915, 0.0818, 0.8707], ["Nb", 0.03, 0.3115, 0.6041], ["O", 0.2992, 0.5411, 0.9643], ["O", 0.0128, 0.4508, 0.7162], ["O", 0.4587, 0.7331, 0.009], ["O", 0.7341, 0.1757, 0.7015], ["Al", 0.1483, 0.5523, 0.9431], ["Al", 0.099, 0.7922, 0.8401], ["O", 0.6377, 0.5564, 0.0328], ["Nb", 0.4058, 0.7268, 0.574], ["O", 0.9591, 0.8814, 0.5124], ["O", 0.7735, 0.1293, 0.9322], ["O", 0.2254, 0.5448, 0.3674], ["Nb", 0.5901, 0.8938, 0.7005], ["Al", 0.6568, 0.6024, 0.4527], ["O", 0.8263, 0.3595, 0.9692], ["Al", 0.0304, 0.3538, 0.1037], ["Nb", 0.0734, 0.8143, 0.1008], ["Nb", 0.7729, 0.185, 0.5444], ["Nb", 0.3459, 0.2062, 0.6947], ["O", 0.5173, 0.113, 0.2656], ["Al", 0.3813, 0.5635, 0.3485], ["O", 0.4382, 0.8238, 0.7345], ["O", 0.8156, 0.614, 0.1788], ["Nb", 0.1967, 0.3617, 0.3627], ["Nb", 0.1669, 0.074, 0.3884], ["Al", 0.1113, 0.8351, 0.5474], ["O", 0.6231, 0.2151, 0.4818], ["Nb", 0.7608, 0.6562, 0.7382], ["O", 0.9865, 0.578, 0.3521], ["O", 0.9928, 0.2074, 0.0587], ["O", 0.0938, 0.6688, 0.5706], ["O", 0.5589, 0.7659, 0.5612], ["O", 0.5565, 0.0077, 0.6096], ["O", 0.7977, 0.9261, 0.2963], ["O", 0.1148, 0.6363, 0.8184], ["O", 0.6119, 0.9766, 0.8465], ["O", 0.3708, 0.7212, 0.4026], ["O", 0.3539, 0.3596, 0.7467], ["O", 0.365, 0.3938, 0.3797], ["O", 0.0894, 0.8804, 0.7087], ["O", 0.1435, 0.7814, 0.3967], ["O", 0.3932, 0.5854, 0.1977], ["O", 0.1037, 0.4271, 0.5036], ["Nb", 0.5084, 0.3489, 0.4594], ["O", 0.2766, 0.0419, 0.7296], ["O", 0.9513, 0.7891, 0.1984], ["O", 0.6962, 0.7163, 0.3571], ["O", 0.7068, 0.5993, 0.6002], ["O", 0.4747, 0.1626, 0.7915], ["O", 0.548, 0.4019, 0.6031], ["O", 0.7507, 0.8309, 0.6763], ["O", 0.2705, 0.8234, 0.6038], ["O", 0.267, 0.2007, 0.3027], ["O", 0.9136, 0.0069, 0.7507], ["O", 0.8084, 0.5099, 0.8243], ["O", 0.0957, 0.9745, 0.1031], ["O", 0.239, 0.8344, 0.8789], ["O", 0.9049, 0.3759, 0.1911], ["O", 0.9417, 0.2627, 0.7864], ["Al", 0.2723, 0.8189, 0.3226], ["Al", 0.9317, 0.4021, 0.8533], ["O", 0.118, 0.2346, 0.4491], ["O", 0.9824, 0.1441, 0.6014], ["O", 0.5704, 0.4994, 0.8113], ["O", 0.8744, 0.3202, 0.5421], ["Al", 0.4598, 0.4662, 0.7138], ["O", 0.5977, 0.3394, 0.3122], ["Al", 0.1082, 0.1027, 0.0227], ["Al", 0.8346, 0.2222, 0.0412], ["Nb", 0.5839, 0.1282, 0.9119], ["Al", 0.887, 0.9909, 0.4021], ["O", 0.7498, 0.4894, 0.3963], ["O", 0.6028, 0.2983, 0.9439], ["O", 0.8044, 0.1463, 0.3695], ["O", 0.0016, 0.8126, 0.9553], ["Al", 0.609, 0.7089, 0.9985], ["O", 0.3955, 0.2306, 0.5434], ["O", 0.1554, 0.0062, 0.5362], ["Nb", 0.8622, 0.5049, 0.2833], ["Nb", 0.0893, 0.061, 0.7116], ["O", 0.1405, 0.6546, 0.0576]]}, "structure_after_r2scan": {"lattice_angstrom": [[11.344, 0.096, -0.155], [0.096, 11.536, 0.179], [-0.155, 0.179, 11.197]], "sites_fractional": [["Al", 0.1022, 0.6407, 0.4149], ["O", 0.4803, 0.0907, 0.0431], ["O", 0.2866, 0.9846, 0.332], ["Al", 0.2849, 0.8709, 0.7626], ["O", 0.0427, 0.0511, 0.3457], ["O", 0.9436, 0.6989, 0.7428], ["O", 0.2305, 0.1412, 0.0832], ["Nb", 0.3729, 0.1723, 0.1655], ["O", 0.7173, 0.1667, 0.1219], ["O", 0.1311, 0.3828, 0.2229], ["O", 0.4016, 0.3098, 0.1188], ["O", 0.6871, 0.7858, 0.1011], ["O", 0.5119, 0.5816, 0.4289], ["O", 0.7966, 0.0274, 0.5137], ["Nb", 0.6618, 0.1984, 0.2717], ["Al", 0.8584, 0.9263, 0.6186], ["Nb", 0.7847, 0.7791, 0.2348], ["O", 0.0459, 0.4273, 0.9759], ["Al", 0.8455, 0.1451, 0.7796], ["Nb", 0.3274, 0.6839, 0.0525], ["O", 0.2424, 0.8047, 0.164], ["Al", 0.0498, 0.5929, 0.6893], ["Nb", 0.6654, 0.4365, 0.9197], ["O", 0.38, 0.5771, 0.6407], ["O", 0.6651, 0.7174, 0.8513], ["O", 0.1591, 0.212, 0.6938], ["O", 0.0798, 0.0759, 0.8826], ["Nb", 0.0391, 0.3178, 0.6014], ["O", 0.3075, 0.5451, 0.9723], ["O", 0.0061, 0.451, 0.7123], ["O", 0.4632, 0.7456, 0.9917], ["O", 0.7392, 0.188, 0.6712], ["Al", 0.1534, 0.5384, 0.9583], ["Al", 0.0858, 0.7676, 0.8417], ["O", 0.629, 0.5487, 0.0246], ["Nb", 0.4027, 0.7224, 0.5774], ["O", 0.9583, 0.8863, 0.5107], ["O", 0.7748, 0.124, 0.9134], ["O", 0.2201, 0.5569, 0.3618], ["Nb", 0.59, 0.8839, 0.722], ["Al", 0.6487, 0.6464, 0.479], ["O", 0.8241, 0.3507, 0.9696], ["Al", 0.0161, 0.3508, 0.1184], ["Nb", 0.0668, 0.8032, 0.1038], ["Nb", 0.7996, 0.1983, 0.5204], ["Nb", 0.3384, 0.1811, 0.699], ["O", 0.5211, 0.1259, 0.2758], ["Al", 0.3732, 0.5882, 0.3413], ["O", 0.4329, 0.8139, 0.7374], ["O", 0.799, 0.598, 0.2107], ["Nb", 0.2135, 0.3719, 0.3662], ["Nb", 0.1864, 0.0894, 0.4101], ["Al", 0.1091, 0.8386, 0.5485], ["O", 0.6547, 0.2588, 0.4499], ["Nb", 0.7832, 0.6646, 0.7492], ["O", 0.9744, 0.5623, 0.3804], ["O", 0.9848, 0.2047, 0.0722], ["O", 0.0903, 0.6728, 0.5666], ["O", 0.5647, 0.7513, 0.5729], ["O", 0.5598, 0.9955, 0.6215], ["O", 0.8213, 0.9285, 0.2754], ["O", 0.1278, 0.616, 0.8216], ["O", 0.6116, 0.965, 0.8657], ["O", 0.3605, 0.7393, 0.4037], ["O", 0.3501, 0.34, 0.7303], ["O", 0.3885, 0.4208, 0.3582], ["O", 0.0983, 0.8749, 0.7217], ["O", 0.1346, 0.7923, 0.389], ["O", 0.3956, 0.6219, 0.1923], ["O", 0.1451, 0.4254, 0.5274], ["Nb", 0.5562, 0.4093, 0.4143], ["O", 0.2704, 0.0258, 0.7575], ["O", 0.9554, 0.7541, 0.2094], ["O", 0.7113, 0.7389, 0.3748], ["O", 0.7416, 0.6095, 0.6062], ["O", 0.4837, 0.1493, 0.794], ["O", 0.523, 0.3846, 0.5709], ["O", 0.756, 0.8357, 0.6828], ["O", 0.2654, 0.8153, 0.6076], ["O", 0.2838, 0.2187, 0.3157], ["O", 0.9119, 0.0099, 0.7389], ["O", 0.8115, 0.5132, 0.8337], ["O", 0.0612, 0.9635, 0.1095], ["O", 0.2343, 0.8021, 0.8966], ["O", 0.8957, 0.3756, 0.2124], ["O", 0.9402, 0.2646, 0.7828], ["Al", 0.263, 0.8368, 0.3163], ["Al", 0.9309, 0.3994, 0.8552], ["O", 0.1195, 0.2484, 0.4444], ["O", 0.9751, 0.1551, 0.5913], ["O", 0.57, 0.4783, 0.7883], ["O", 0.8948, 0.3424, 0.5051], ["Al", 0.4513, 0.4448, 0.6927], ["O", 0.6177, 0.356, 0.2559], ["Al", 0.0934, 0.0943, 0.0391], ["Al", 0.8305, 0.2077, 0.0297], ["Nb", 0.5831, 0.1202, 0.9257], ["Al", 0.8985, 0.0019, 0.3868], ["O", 0.7064, 0.4981, 0.4185], ["O", 0.6, 0.2913, 0.9455], ["O", 0.8189, 0.152, 0.3457], ["O", 0.9908, 0.7992, 0.9556], ["Al", 0.61, 0.7021, 0.9978], ["O", 0.3406, 0.1603, 0.5438], ["O", 0.1532, 0.0039, 0.5517], ["Nb", 0.8465, 0.4884, 0.3168], ["Nb", 0.0842, 0.0556, 0.7214], ["O", 0.1384, 0.6457, 0.0652]]}, "run_times": ["r²SCAN and HSE06 on the channel in our DFT code, 2 runs (3 to 12 atoms): 24 to 45 s each on 16 vCPUs (AMD EPYC, Intel Xeon).", "melt and quench of the film with PET-MAD, 16 runs (138 atoms): 1,612 to 2,773 s each on 4 vCPUs (AMD EPYC).", "relaxation of the sheet on the film with PET-MAD and D3, 16 runs (174 atoms): 408 to 718 s each on 4 vCPUs (AMD EPYC).", "r²SCAN+rVV10 relaxation of the stack in our DFT code, 16 runs (174 atoms): 78 to 182 s each on 16 vCPUs (AMD EPYC).", "melt, quench and vibrations of the glass with PET-MAD, on its energy's gradient, 6 runs (108 atoms): 4,153 to 4,322 s each on 4 vCPUs (AMD EPYC).", "r²SCAN relaxation of the glass in our DFT code, 6 runs (108 atoms): 162 to 330 s each on 16 vCPUs (AMD EPYC, Intel Xeon).", "levels of the glass in our DFT code, once with HSE06 and twice with dielectric-dependent PBE0, 6 runs (108 atoms): 221 to 320 s each on 16 vCPUs (AMD EPYC, Intel Xeon)."]}